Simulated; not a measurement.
{"formula": "MgS", "space_group": "Fm-3m", "property": "point defect", "of": {"defect": "interstitial S"}, "method": {"name": "r²SCAN supercell at one k-point, searched from several starting structures in PBEsol, corrected for its size, and set against HSE06's band edges", "program": "VASP 6.6.1, with our DFT code for the band edges and the permittivity, and pydefect 0.10.1 for the correction", "known_error": "This sort of defect wasn't checked systematically, but donors' levels deeper than 0.1 eV were 0.4 eV from measured ones on average, and anion vacancies' 0.6 eV; formation energies were 0.5 eV off for Schottky and Frenkel pairs, nearly all in halides, and a like calculation of neutral oxygen vacancies was 0.8 eV off."}, "notes": ["Aligned by the mean electrostatic potential, HSE06's valence-band top lies 0.43 eV below r²SCAN's, and its conduction-band bottom 0.06 eV below r²SCAN's, whose gap is 3.43 eV with the supercell's settings. Unless it is said below, a deep level stays put while those edges move, so its depth changes by that edge's shift.", "The remaining notes are on the crystal's structure and ground state.", "The gap in r²SCAN is typically 20 to 30% too narrow, by our tests."], "caution": "Some of these results are doubtful; see the notes after them.", "structure": {"cell": {"a": 5.204}, "sites": [["Mg", "4a", 0, 0, 0], ["S", "4b", 0.5, 0.5, 0.5]], "relaxed_in": "r²SCAN", "starting_structure": "a measured one from the Crystallography Open Database"}, "values": {"host_band_gap_eV": 3.81, "stable_charges": [2, 1, 0], "transition_levels": [{"charges": "+2/+1", "above_valence_band_eV": 0.26, "below_conduction_band_eV": 3.55}, {"charges": "+1/0", "above_valence_band_eV": 0.95, "below_conduction_band_eV": 2.86}], "formation_energy_with_fermi_level_at_valence_band_top_eV": {"+2": 1.25, "+1": 1.51, "0": 2.46, "-1": 7.23, "-2": 11.05}, "formation_energy_with_fermi_level_in_mid_gap_eV": 2.46, "growth_for_these_energies": {"favours_the_defect": "most", "chemical_potentials_from_elements_at_0_K_eV": {"S": 0.0}, "in_equilibrium_with": ["elemental S"]}, "opposite_growth": {"chemical_potentials_from_elements_at_0_K_eV": {"S": -3.35}, "in_equilibrium_with": ["elemental Mg"], "adds_to_formation_energy_eV": 3.35}, "unpaired_electrons": {"+2": 0, "+1": 1, "0": 0}, "capture_of_a_carrier": {"charge_before": 1, "captures": "electron", "zero_phonon_line_eV": 2.86, "relaxation_energy_eV": 0.64, "mean_phonon_energy_meV": null, "huang_rhys_factor": null, "classical_barrier_to_nonradiative_capture_eV": null, "emission_peak_if_radiative_eV": 2.22, "emission_width_at_300_K_eV": 0.47}}, "ground_state": {"method": "r²SCAN", "program": "our DFT code", "energy_above_hull_meV_per_atom": 0, "magnetic_order": "none"}, "notes_on_the_results": {"notes": ["Charges from +2 to −2 were calculated, in a supercell of 54 atoms whose images lie 11.0 Å apart. There, at one mean-value k-point, away from Γ, VASP relaxed 13 defect structures with PBEsol, and then, with r²SCAN, the best at each charge that the defect held. A relaxation stops, often at its first step in the second functional, once it is predicted to gain under 4 meV more in the first or 8 meV in the second, and that gain is counted. One that runs out of steps may have up to 50 meV left. The size correction (after Kumagai and Oba) uses a static permittivity of 14.5.", "At a charge of 0, it has 1 S at 1.97 Å and 2 Mg at 2.38 Å, and one S atom has moved 1.0 Å away from it. At a charge of +1, with one unpaired electron and 65% of the atoms' spin on two S, it has 1 S at 2.00 Å and 2 Mg at 2.36 Å, and one S atom has moved 1.0 Å away from it. At a charge of +2, it has 2 S at 2.11 to 2.15 Å and 2 Mg at 2.33 to 2.50 Å, and one Mg atom has moved 0.8 Å away from it.", "At a charge of +1 the defect can capture an electron from the conduction-band bottom, which frees 2.86 eV. The atoms then rearrange, by 22.4 amu^½ Å in mass-weighted distance, and give 0.64 eV to phonons, so the emission peaks at 2.22 eV. Of that relaxation, 0.28 eV is the correction for the cell's size, mostly for the ions' polarisation beyond it. The motion and its forces are only those within the cell. An atom moves by 1.5 Å or more, so that distance is too long if a like site lies nearer. By the forces that set off that motion, the phonons' mean energy is 39 meV, and so the Huang–Rhys factor is 17. That makes the band 0.37 eV wide at half its height in the cold, and 0.47 eV at 300 K. The two states' parabolas cross 1.9 eV up, which is the classical barrier to capture without light. Any error in HSE06's gap passes into these energies. One pair of parabolas doesn't describe so long a move, so the phonons' energy, the Huang–Rhys factor and the barrier can't be trusted. In our tests in GaN, this method's emission peaks were 0.15 to 0.9 eV too low.", "That near the valence-band top, and at so high a charge, (+2/+1) may not lie in the gap at all, given the error of the correction for the cell's size.", "The level (+2/+1) lies inside r²SCAN's own valence band, and would leave the gap if it moved with that edge to HSE06's. Each charge's spin was chosen in PBEsol, at a k-point that splits degenerate levels, so a higher one may be the true one. Only the nearest neighbours are listed, so longer bonds may be left out. HSE06 often makes so wide a gap too narrow, by a few tenths of an eV or, in the widest, by over 2 eV, so levels may lie further from one edge or both than is given, and one just inside the true gap may be missed. The edges' error also passes into the formation energies of charged states, and of those with a shallow or localised carrier.", "The remaining notes are on the crystal's structure and ground state.", "Learned potentials relaxed some other structures of this formula and put them higher, and DFT didn't calculate them, so one may still be lower."]}, "run_times": {"this_property": ["Our DFT code, r²SCAN single point (2 atoms, 6×6×6 k-mesh): 3 s on 4 vCPUs (Intel Xeon).", "Our DFT code, HSE06 single point with band energies (2 atoms, 5×5×5 k-mesh, bands at 3 k-points): 2 s on 16 vCPUs (AMD EPYC 9R45).", "Our DFT code, r²SCAN single point with band energies (2 atoms, 8×8×8 k-mesh, bands at 4 k-points): 6 s on 4 vCPUs (Intel Xeon).", "Our DFT code, r²SCAN DFPT Γ-point phonons, permittivity and Born charges with their ground state (2 atoms, 6×6×6 k-mesh, 6×6×6 k-mesh for the density and further k-points of its own for the field's response): 13 s on 4 vCPUs (Intel Xeon).", "pydefect, finite-size charge corrections, 14 runs: 1 to 3 s each on 4 vCPUs, summing to 31 s.", "Its runs, timed or not, include those on the perfect crystal, and any on an element, but not those behind its hull of competing phases."]}}